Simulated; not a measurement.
{"material": "ScIn₃ on 4H-SiC(0001)", "family": "contacts to silicon carbide", "design": {"semiconductor": "4H-SiC", "face": "(0001)", "contact": "ScIn3"}, "name": "ScIn₃ on 4H-SiC(0001)", "semiconductor": "4H-SiC", "semiconductor_face": "(0001)", "contact": "ScIn3", "contact_structure": "relaxed from COD 1539387", "contact_space_group": "Pm-3m", "spin": "none, so any magnetic order is left out", "terminating_element": null, "segregated_element": null, "method": "Periodic cells of alternating semiconductor and contact, each with two interfaces and its own orientation of the contact, which takes the strain. The learned potential PET-MAD chose each cell's endings and arrangement. Our DFT code then relaxed all but the semiconductor's middle in r²SCAN (PAW, 480 eV). A barrier joins r²SCAN's Fermi level to the bulk's HSE06 band edges through the electrostatic potential in that middle, with spin–orbit coupling in the valence edge. It is the named face's, and the interface energy is the mean of that face's and the opposite one's. The interface energy is against the bulk semiconductor and the strained contact, whose strain energy is the learned potential's, at the chemical potentials given, and against the pure element for any added atoms. A relaxation has settled once its forces are under 0.12 eV/Å and the next step promises under 0.03 eV, or once they are under 0.35 eV/Å and two steps have gained under 0.03 eV.", "check_against_measurements": {"summary": "This method failed its comparison with measurements on such contacts. Against 8 published barriers of cleanly laid or reacted contacts on bare 6H-SiC, it was 0.39 eV off (root mean square), and 0.18 eV too high on average. Seven more, on oxygen-covered 3C-SiC, were 0.71 eV too low. Over all 15, the difference between two contacts was 0.51 eV off, which is worse than the 0.41 eV of predicting none, and had the right sign in only 12 of 23 pairs that differ by 0.2 eV or more. Most compounds, and interface energies, are unchecked. The calculated gaps are 0.11 to 0.14 eV under the measured ones in Hara's thesis (Kyoto University). So these values are this method's, and aren't known to be a real contact's.", "properties": {}}, "notes": ["with one cell, the barrier is that of the arrangement found, and another search could give a different one", "on this polar face the barrier is rough, as the potential's slope in the semiconductor's middle is followed in a straight line to the face", "every interface is clean and at 0 K; the search lets the outer 3 to 4 Å of each crystal mix, which for a reactive metal can take up most or all of the contact, as that may be only 11 Å thick", "the search is short and can miss the lowest arrangement, and the barriers have no image lowering or band bending", "the k-mesh is shifted to leave out the zone's centre, so states at a band's very edge aren't sampled; a negative barrier means that the Fermi level lies in the band, and its size is rough", "VASP supplied the band edges' small steps from the k-mesh to the true extrema, and the spin–orbit shift", "the search could add or remove outer atoms, so the element that meets the contact needn't be the one that usually ends this face"], "electron_barrier_eV": 1.04, "hole_barrier_eV": 2.1, "hse06_band_gap_eV": 3.14, "interface_energy_J_per_m2": 1.16, "values_are": "means over the cells", "cells_without_a_result": 0, "barrier_standard_error_eV": 0.27, "barrier_standard_error_is": "from the 0.27 eV by which such a contact's cells usually scatter", "chemical_potentials_against_the_elements_eV": {"Si": -0.36, "C": -0.36, "Sc": -0.81, "In": -0.27}, "cells": [{"contact_face": "(111)", "contact_strains_percent": [-3.1, -3.1], "area_angstrom2": 32.8, "formula": "C36In15Sc9Si36", "electron_barrier_eV": 1.04, "hole_barrier_eV": 2.1, "interface_energy_J_per_m2": 1.16, "rough_electron_barrier_at_the_opposite_face_eV": 1.08, "k_mesh": [6, 6, 1], "largest_force_eV_per_angstrom": 0.117, "relaxation_settled": true, "thickest_mixed_layer_angstrom": 0.0, "contact_atoms": 24, "contact_atoms_over_3.6_angstrom_from_the_semiconductors": 16, "structure_from_the_learned_potential": {"lattice_angstrom": [[6.152, 0.0, 0.0], [-3.076, 5.327, 0.0], [-3.045, -0.069, 38.328]], "species": ["Sc", "In", "In", "In", "In", "Sc", "Sc", "Sc", "C", "C", "C", "C", "Si", "Si", "Si", "Si", "C", "C", "C", "C", "Si", "Si", "Si", "Si", "C", "C", "C", "C", "Si", "Si", "Si", "Si", "C", "C", "C", "C", "Si", "Si", "Si", "Si", "C", "C", "C", "C", "Si", "Si", "Si", "Si", "C", "C", "C", "C", "Si", "Si", "Si", "Si", "C", "C", "C", "C", "Si", "Si", "Si", "Si", "C", "C", "C", "C", "Si", "Si", "Si", "Si", "C", "C", "C", "C", "Si", "Si", "Si", "Si", "Sc", "Sc", "In", "In", "In", "In", "Sc", "In", "In", "Sc", "In", "In", "In", "Sc", "In", "In"], "cartesian_positions_angstrom": [[3.073, 1.806, -15.108], [1.488, 4.522, -14.882], [-1.501, 4.524, -14.88], [-0.005, 1.729, -14.647], [3.071, 3.47, -12.627], [-0.002, 3.514, -12.194], [1.505, 0.87, -12.053], [4.644, 0.871, -12.052], [-0.002, 5.31, -10.495], [-1.513, 2.644, -10.414], [1.509, 2.643, -10.415], [-0.002, 0.038, -10.386], [1.555, 4.417, -9.783], [-1.558, 4.418, -9.784], [3.074, 1.792, -9.781], [-0.002, 1.782, -9.69], [3.075, 1.767, -7.89], [-1.534, 4.438, -7.889], [1.533, 4.438, -7.889], [-0.001, 1.778, -7.824], [3.076, 3.549, -7.252], [4.61, 0.882, -7.236], [1.541, 0.882, -7.236], [-0.0, 3.556, -7.231], [-0.0, 3.555, -5.346], [1.541, 0.885, -5.35], [3.076, 3.55, -5.36], [4.611, 0.886, -5.35], [1.538, 4.439, -4.721], [3.076, 1.775, -4.721], [-1.538, 4.439, -4.721], [0.0, 1.775, -4.724], [1.538, 4.44, -2.836], [3.076, 1.776, -2.836], [-1.538, 4.44, -2.836], [0.0, 1.776, -2.836], [0.0, 0.0, -2.205], [-1.538, 2.664, -2.205], [3.076, 0.0, -2.205], [1.538, 2.664, -2.205], [0.0, 0.0, -0.312], [-1.538, 2.664, -0.312], [3.076, 0.0, -0.312], [1.538, 2.664, -0.312], [1.538, 4.44, 0.312], [3.076, 1.776, 0.312], [-1.538, 4.44, 0.312], [0.0, 1.776, 0.312], [1.538, 4.44, 2.199], [3.076, 1.776, 2.199], [-1.538, 4.44, 2.199], [0.0, 1.776, 2.199], [0.0, 3.552, 2.83], [1.538, 0.888, 2.83], [3.076, 3.552, 2.83], [4.614, 0.888, 2.83], [0.0, 3.554, 4.736], [1.538, 0.888, 4.727], [3.076, 3.555, 4.734], [4.615, 0.888, 4.727], [1.538, 4.445, 5.351], [3.076, 1.774, 5.341], [-1.538, 4.445, 5.352], [0.0, 1.773, 5.344], [3.076, 1.772, 7.238], [0.0, 1.77, 7.241], [1.54, 4.45, 7.256], [-1.537, 4.45, 7.256], [4.614, 2.666, 7.845], [1.538, 2.666, 7.845], [0.001, 5.332, 7.879], [3.077, 5.33, 7.888], [4.608, 2.665, 9.732], [1.536, 2.665, 9.733], [-0.0, 5.331, 9.826], [3.075, 5.322, 9.835], [-0.004, 1.8, 10.386], [3.072, 1.796, 10.389], [-1.527, 4.409, 10.419], [1.528, 4.41, 10.42], [0.013, 0.019, 12.537], [3.09, 0.007, 12.706], [-1.511, 2.619, 12.85], [1.549, 2.62, 12.851], [-1.551, 4.459, 15.342], [1.586, 4.461, 15.344], [0.023, 1.781, 15.552], [3.098, 1.764, 15.517], [0.023, 3.523, 18.115], [3.101, 3.509, 18.125], [4.633, 0.836, 18.105], [1.562, 0.836, 18.106], [0.025, -0.057, 20.735], [3.102, -0.054, 20.778], [1.586, 2.618, 20.77], [-1.541, 2.617, 20.774]]}, "structure_relaxed_in_r2scan": {"lattice_angstrom": [[6.152, 0.0, 0.0], [-3.076, 5.327, 0.0], [-3.043, -0.026, 38.359]], "species": ["Sc", "In", "In", "In", "In", "Sc", "Sc", "Sc", "C", "C", "C", "C", "Si", "Si", "Si", "Si", "C", "C", "C", "C", "Si", "Si", "Si", "Si", "C", "C", "C", "C", "Si", "Si", "Si", "Si", "C", "C", "C", "C", "Si", "Si", "Si", "Si", "C", "C", "C", "C", "Si", "Si", "Si", "Si", "C", "C", "C", "C", "Si", "Si", "Si", "Si", "C", "C", "C", "C", "Si", "Si", "Si", "Si", "C", "C", "C", "C", "Si", "Si", "Si", "Si", "C", "C", "C", "C", "Si", "Si", "Si", "Si", "Sc", "Sc", "In", "In", "In", "In", "Sc", "In", "In", "Sc", "In", "In", "In", "Sc", "In", "In"], "cartesian_positions_angstrom": [[3.08, 1.807, -15.135], [1.49, 4.514, -14.883], [-1.483, 4.52, -14.881], [0.001, 1.743, -14.676], [3.079, 3.465, -12.671], [0.0, 3.517, -12.221], [1.512, 0.884, -12.031], [4.64, 0.883, -12.034], [-0.002, 5.321, -10.478], [-1.514, 2.65, -10.396], [1.512, 2.649, -10.396], [-0.0, 0.034, -10.375], [1.554, 4.417, -9.781], [-1.555, 4.417, -9.78], [3.076, 1.802, -9.778], [-0.001, 1.786, -9.71], [3.075, 1.769, -7.886], [-1.534, 4.441, -7.886], [1.533, 4.44, -7.886], [-0.0, 1.778, -7.833], [3.076, 3.552, -7.254], [4.612, 0.885, -7.241], [1.539, 0.885, -7.24], [-0.001, 3.555, -7.236], [-0.0, 3.555, -5.345], [1.54, 0.886, -5.347], [3.075, 3.551, -5.357], [4.611, 0.886, -5.348], [1.538, 4.44, -4.723], [3.076, 1.775, -4.724], [-1.538, 4.44, -4.723], [-0.0, 1.776, -4.726], [1.538, 4.44, -2.836], [3.076, 1.776, -2.836], [-1.538, 4.44, -2.836], [0.0, 1.776, -2.836], [0.0, 0.0, -2.205], [-1.538, 2.664, -2.205], [3.076, 0.0, -2.205], [1.538, 2.664, -2.205], [0.0, 0.0, -0.312], [-1.538, 2.664, -0.312], [3.076, 0.0, -0.312], [1.538, 2.664, -0.312], [1.538, 4.44, 0.312], [3.076, 1.776, 0.312], [-1.538, 4.44, 0.312], [0.0, 1.776, 0.312], [1.538, 4.44, 2.199], [3.076, 1.776, 2.199], [-1.538, 4.44, 2.199], [0.0, 1.776, 2.199], [0.0, 3.552, 2.83], [1.538, 0.888, 2.83], [3.076, 3.552, 2.83], [4.614, 0.888, 2.83], [-0.0, 3.549, 4.731], [1.537, 0.886, 4.722], [3.076, 3.55, 4.726], [4.614, 0.886, 4.722], [1.54, 4.441, 5.349], [3.076, 1.771, 5.342], [-1.54, 4.441, 5.349], [-0.0, 1.768, 5.349], [3.076, 1.77, 7.23], [-0.0, 1.764, 7.242], [1.54, 4.439, 7.243], [-1.54, 4.44, 7.244], [4.613, 2.66, 7.858], [1.538, 2.66, 7.857], [0.0, 5.324, 7.86], [3.076, 5.317, 7.894], [4.614, 2.655, 9.738], [1.537, 2.654, 9.737], [0.002, 5.322, 9.775], [3.076, 5.299, 9.831], [-0.001, 1.78, 10.405], [3.076, 1.778, 10.4], [-1.507, 4.409, 10.421], [1.509, 4.406, 10.419], [0.003, 0.024, 12.493], [3.076, -0.01, 12.813], [-1.525, 2.566, 12.915], [1.54, 2.566, 12.916], [-1.558, 4.485, 15.353], [1.584, 4.486, 15.346], [0.017, 1.811, 15.543], [3.093, 1.79, 15.533], [0.028, 3.554, 18.122], [3.104, 3.558, 18.069], [4.64, 0.88, 18.123], [1.564, 0.878, 18.124], [0.035, -0.01, 20.729], [3.108, -0.009, 20.844], [1.591, 2.662, 20.756], [-1.532, 2.658, 20.765]]}}], "notes_on_the_results": {"notes": ["the chemical potentials given are in the middle of the range that the two crystals allow; the search could add or remove atoms at those, as if from a reservoir, and the interface energy includes what that gained; had the two crystals been their only source, with pure elements left over, the same cells would give about 2.0 J/m², or less if those elements reacted in turn"]}, "run_times": ["structure search with the learned potential PET-MAD (96 atoms): 494 s on 16 vCPUs (AMD EPYC).", "r²SCAN relaxation in our DFT code (96 atoms): 136 s on 16 vCPUs (AMD EPYC).", "r²SCAN single point in our DFT code (96 atoms): 274 s on 16 vCPUs (AMD EPYC)."]}